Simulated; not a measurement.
{"formula": "SrCu5In2", "space_group": "Immm", "property": "electric field gradients and quadrupole couplings", "method": {"name": "r²SCAN", "program": "dft", "known_error": "In our tests on 74 crystals, 83 quadrupole couplings of various elements lay typically 10% from the measured ones, and within 25% four times in five, though small ones can be far off."}, "notes": ["The gradients are for atoms at rest. Vzz is the tensor's principal value of largest size. A coupling is the size of eQVzz/h, for the isotope's tabulated quadrupole moment Q (Stone, IAEA, INDC(NDS)-0833, 2021). A site's number counts its element's sites in the structure's order.", "Spin–orbit coupling is left out, which can move the gradients at and beside In. In our tests it moved some heavy elements' by next to nothing, and Bi's in Bi₂Se₃ by over half."], "caution": "Some of these results are doubtful; see the notes after them.", "structure": {"cell": {"a": 4.009, "b": 6.683, "c": 10.998}, "sites": [["Sr", "2a", 0, 0, 0], ["Cu", "2d", 0.5, 0, 0.5], ["Cu", "8l", 0, 0.1773, 0.3882], ["In", "4j", 0.5, 0, 0.255]], "relaxed_in": "r²SCAN", "starting_structure": "a guess, made by putting other elements into a known structure and scaling its cell"}, "values": {"sites": {"Sr": {"Vzz_1e21_V_per_m2": 4.72, "asymmetry": 0.64, "isotope": "87Sr", "quadrupole_coupling_size_MHz": 34.8, "highest_NQR_line_MHz": 5.6}, "Cu1": {"Vzz_1e21_V_per_m2": 2.92, "asymmetry": 0.24, "Vzz_axis": "along b", "isotope": "63Cu", "quadrupole_coupling_size_MHz": 15.6, "highest_NQR_line_MHz": 7.85}, "Cu2": {"Vzz_1e21_V_per_m2": -1.49, "asymmetry": 0.92, "Vzz_axis": "at 20° to its shortest bond (to Cu)", "isotope": "63Cu", "quadrupole_coupling_size_MHz": 7.92, "highest_NQR_line_MHz": 4.48}, "In": {"Vzz_1e21_V_per_m2": -13.8, "asymmetry": 0.07, "isotope": "115In", "quadrupole_coupling_size_MHz": 257, "highest_NQR_line_MHz": 42.8}}}, "ground_state": {"method": "r²SCAN", "program": "dft", "energy_above_hull_meV_per_atom": 187, "magnetic_order": "none"}, "notes_on_the_results": {"notes": ["By Löwdin's projections, Cu1's d orbitals hold 9.78 electrons, and dxy + dx²−y² − (dxz + dyz)/2 − dz² is −0.03, with z along the axis of Vzz; Cu2's d orbitals hold 9.78 electrons, and dxy + dx²−y² − (dxz + dyz)/2 − dz² is +0.01, with z along the axis of Vzz. These counts move charge from anions to cations, so they compare only between sites with like neighbours, and to about 0.03 electron. A positive imbalance makes Vzz more positive, but uneven p orbitals, which aren't counted, often outweigh it.", "At Sr and In, a coarser mesh of k-points may change the gradient by up to a quarter, or by 0.04 × 10²¹ V/m² where it is small.", "Where the asymmetry is near 1, Vzz's sign and axis say little."]}, "run_times": {"this_property": ["r²SCAN single point with electric field gradients, 2 runs (8 atoms): 14 s (1,296 k-points) and 28 s (2,560 k-points) on 16 vCPUs.", "r²SCAN single point (8 atoms, 648 k-points): 28 s on 4 vCPUs (AMD EPYC).", "Together these used 13 vCPU-minutes."]}}